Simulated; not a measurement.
{"material": "amorphous Sr₀.₇Zr₀.₃O₁.₃ on monolayer WS₂", "family": "amorphous insulators on monolayer channels", "design": {"channel": "WS2", "host": "Sr", "guest": "Zr", "share": 0.3, "nitrogen": 0}, "what": "one periodic stack of amorphous Sr₀.₇Zr₀.₃O₁.₃ and monolayer WS₂, with two interfaces", "formula": "Sr33W12Zr14H8O65S24", "method": "A stack is periodic, with one perfect trigonal prismatic sheet of 12 formula units between the two faces of a film of the insulator. The film was melted and quenched alone by the learned potential PET-MAD, with every mass set to 25 u, and four hydrogens on each face, which extra anions balance (two H₂O in an oxide). Restraints kept it within 21 Å, the anions apart, and each hydrogen on an anion near its face. That potential, with D3's dispersion, laid the sheet on the film and set the stack's height. Then r²SCAN+rVV10 relaxed its atoms for up to about eight steps at Γ, and r²SCAN at one other k-point lined up the sheet and the film's middle by the potentials at their atoms. The insulator's edges are medians over 6 cells of the glass alone, which PET-MAD quenched and r²SCAN relaxed. They are from PBE0 with 1/ε∞ of exact exchange, in one snapshot of PET-MAD's zero-point and 300 K vibrations. The sheet is cut from the 2H crystal, as r²SCAN+rVV10 relaxes that. Its edges are the free sheet's in HSE06, each moved as spin–orbit coupling moves r²SCAN's. The code is our DFT code, but for the crystal, the spin–orbit shifts and the glass's ε∞, which are VASP's.", "check_against_measurements": {"summary": "This method failed its check, against 20 barriers for holes by photoemission on MoS₂ and WS₂ of one or more layers. A change of insulator was 1.31 eV off (root mean square), where 0.5 was allowed and predicting no change gives 1.28. The values were 1.0 eV off, and the worst, one each of TiO₂ and ZnO, 2.5 eV. Three changes of channel on silica were 0.95 eV off, against 0.57. Six conduction edges by internal photoemission were from 0.4 eV too low to 1.4 eV too high. These figures are from before hydrogen was tethered to the anions in the melt. The channel's gap, which the barrier for electrons subtracts, is unchecked, as are the density, the permittivity and the bonds.", "properties": {}}, "caveats": ["The barriers rest on the dipoles of the film's faces, which the potential and the assumed amount of hydrogen set, and the standard errors leave that out. The potential feels no long-range field, and nothing keeps a film unpolarised. So a stack's barriers are for the film's middle, between faces whose own can differ by 2 eV. An insulator that is grown on a sheet may meet it quite differently, and its screening of the sheet's gap isn't included.", "A stack has a gap if r²SCAN gives it over 0.3 eV at its one k-point. The others are averaged in, and the mean is unsound if they are the majority.", "By our own rule, a cell is partly crystallised if its cations' strongest Bragg peak is over half a perfect crystal's. Glassy ones have 0.15 to 0.4 of it, and some lie between.", "The hybrid's gaps of these glasses can miss those of real films by about 2 eV either way. Silica's is 9.9 eV against a measured 8.9 (Afanas'ev and Stesmans, 2000).", "The quick quench leaves defects in some films, such as molecules of water, or silicon with under four anions."], "this_stack": {"electron_barrier_ev": 3.556, "hole_barrier_ev": -0.559, "r2scan_gap_at_one_k_point_ev": 0.726}, "mean_of_all_stacks": {"electron_barrier_ev": 3.346, "hole_barrier_ev": -0.35, "percent_with_a_gap": 86.667}, "partly_crystallised": false, "strongest_bragg_peak_of_the_cations": 0.382, "closest_pair_across_without_hydrogen": {"atoms": "S–O", "angstrom": 2.9}, "hydrogens_on_no_anion": 0, "oxygens_with_two_or_more_hydrogens": 0, "quench_ps": 14.4, "structure_from_learned_potential": {"lattice_angstrom": [[10.97, 0.0, 0.0], [-5.485, 9.5, 0.0], [0.0, 0.0, 26.145]], "sites_fractional": [["W", 0.1511, 0.6724, 0.0496], ["S", 0.8166, 0.3385, 0.9896], ["S", 0.8177, 0.3379, 0.109], ["W", 0.318, 0.0054, 0.0501], ["S", 0.984, 0.6726, 0.9899], ["S", 0.9852, 0.673, 0.1094], ["W", 0.1505, 0.1723, 0.0498], ["S", 0.8158, 0.8366, 0.9913], ["S", 0.8185, 0.8399, 0.1092], ["W", 0.3172, 0.5061, 0.0496], ["S", 0.9845, 0.1709, 0.9893], ["S", 0.9843, 0.1726, 0.109], ["W", 0.4843, 0.8387, 0.0498], ["S", 0.1507, 0.5057, 0.9895], ["S", 0.1491, 0.5045, 0.1085], ["W", 0.4838, 0.3392, 0.0505], ["S", 0.1512, 0.004, 0.9909], ["S", 0.1519, 0.0073, 0.1099], ["W", 0.6497, 0.6712, 0.0506], ["S", 0.3187, 0.3405, 0.9907], ["S", 0.3154, 0.3393, 0.1091], ["W", 0.8177, 0.0061, 0.0494], ["S", 0.4855, 0.6727, 0.9903], ["S", 0.4826, 0.6716, 0.1099], ["W", 0.6506, 0.1723, 0.0496], ["S", 0.3183, 0.8392, 0.9901], ["S", 0.3176, 0.8385, 0.1097], ["W", 0.818, 0.5052, 0.0498], ["S", 0.4833, 0.1726, 0.9901], ["S", 0.4842, 0.1727, 0.1098], ["W", 0.9849, 0.839, 0.0503], ["S", 0.6506, 0.5057, 0.9905], ["S", 0.6511, 0.5052, 0.1099], ["W", 0.9832, 0.3378, 0.049], ["S", 0.6508, 0.0055, 0.9898], ["S", 0.6515, 0.0062, 0.1091], ["O", 0.1203, 0.2292, 0.2353], ["O", 0.8521, 0.9154, 0.7229], ["O", 0.8704, 0.5006, 0.2183], ["Zr", 0.6557, 0.2267, 0.7118], ["O", 0.473, 0.892, 0.2376], ["O", 0.0469, 0.0792, 0.7996], ["Sr", 0.8034, 0.9809, 0.8121], ["O", 0.8479, 0.193, 0.865], ["O", 0.8342, 0.446, 0.7419], ["O", 0.746, 0.9917, 0.596], ["O", 0.248, 0.0377, 0.7776], ["O", 0.7496, 0.8107, 0.4407], ["O", 0.0432, 0.8005, 0.7163], ["Sr", 0.7822, 0.6458, 0.7214], ["Sr", 0.9224, 0.2183, 0.5507], ["O", 0.8058, 0.1816, 0.7604], ["O", 0.6214, 0.5009, 0.3307], ["O", 0.4962, 0.581, 0.4078], ["Sr", 0.9558, 0.905, 0.4961], ["O", 0.0821, 0.3326, 0.6211], ["Zr", 0.3965, 0.6889, 0.29], ["O", 0.5235, 0.0188, 0.6975], ["Sr", 0.7626, 0.4066, 0.3646], ["Zr", 0.1071, 0.612, 0.3698], ["Sr", 0.906, 0.4533, 0.6266], ["O", 0.1074, 0.1689, 0.5155], ["O", 0.4382, 0.3514, 0.2067], ["Sr", 0.6725, 0.8506, 0.2096], ["Sr", 0.8122, 0.6684, 0.8784], ["O", 0.3403, 0.2632, 0.3042], ["Sr", 0.4808, 0.2848, 0.8492], ["O", 0.3281, 0.5569, 0.8766], ["Sr", 0.418, 0.968, 0.7828], ["Sr", 0.2431, 0.2297, 0.5935], ["O", 0.0348, 0.7656, 0.8346], ["Sr", 0.2646, 0.5166, 0.4649], ["Sr", 0.6596, 0.5274, 0.2407], ["Sr", 0.5754, 0.1202, 0.5948], ["Sr", 0.6154, 0.2321, 0.4714], ["O", 0.0638, 0.7853, 0.5347], ["O", 0.4438, 0.2512, 0.4101], ["O", 0.5576, 0.3081, 0.6666], ["Sr", 0.924, 0.1535, 0.6826], ["O", 0.5687, 0.8204, 0.3279], ["Sr", 0.9711, 0.3386, 0.2388], ["O", 0.5356, 0.6216, 0.7287], ["Sr", 0.6072, 0.4962, 0.593], ["O", 0.7736, 0.2286, 0.6529], ["Zr", 0.2447, 0.5426, 0.6099], ["Zr", 0.6118, 0.6088, 0.4729], ["O", 0.3894, 0.1451, 0.5294], ["O", 0.7253, 0.5111, 0.4555], ["O", 0.4803, 0.7055, 0.4927], ["Sr", 0.9444, 0.5506, 0.4988], ["O", 0.6944, 0.7158, 0.5432], ["Sr", 0.0719, 0.7895, 0.625], ["O", 0.7143, 0.1579, 0.3928], ["O", 0.9822, 0.0318, 0.3397], ["O", 0.7372, 0.4256, 0.8597], ["O", 0.9711, 0.6777, 0.3553], ["Zr", 0.4617, 0.6155, 0.8], ["O", 0.8497, 0.8088, 0.253], ["Zr", 0.3141, 0.3876, 0.2503], ["O", 0.8321, 0.0714, 0.2491], ["O", 0.0218, 0.4623, 0.4278], ["Zr", 0.4275, 0.4029, 0.367], ["O", 0.5874, 0.2172, 0.7869], ["O", 0.2209, 0.529, 0.2281], ["O", 0.3712, 0.4033, 0.7995], ["O", 0.2299, 0.3018, 0.4127], ["Zr", 0.8245, 0.3452, 0.8118], ["O", 0.2348, 0.7218, 0.3076], ["Sr", 0.7674, 0.7532, 0.3539], ["O", 0.9521, 0.9271, 0.8892], ["O", 0.2361, 0.182, 0.8869], ["O", 0.8307, 0.6195, 0.6355], ["Zr", 0.2911, 0.2122, 0.4731], ["O", 0.5629, 0.9856, 0.5117], ["Sr", 0.5914, 0.841, 0.6801], ["O", 0.1558, 0.9782, 0.2646], ["Sr", 0.2105, 0.0455, 0.3595], ["O", 0.3225, 0.4943, 0.3206], ["O", 0.3771, 0.4622, 0.6264], ["O", 0.6439, 0.261, 0.2693], ["Sr", 0.2019, 0.691, 0.871], ["O", 0.1516, 0.1196, 0.6756], ["O", 0.4412, 0.7527, 0.6042], ["Sr", 0.1334, 0.3128, 0.8424], ["O", 0.311, 0.9559, 0.8692], ["Zr", 0.5905, 0.8341, 0.5506], ["Sr", 0.984, 0.2463, 0.3842], ["O", 0.2698, 0.7344, 0.4194], ["Sr", 0.3869, 0.3539, 0.7094], ["O", 0.6482, 0.7191, 0.8333], ["O", 0.7755, 0.3316, 0.5461], ["O", 0.1813, 0.0076, 0.448], ["O", 0.151, 0.6179, 0.6563], ["Zr", 0.9922, 0.024, 0.2657], ["Sr", 0.0407, 0.7281, 0.2622], ["O", 0.4936, 0.6203, 0.2387], ["Sr", 0.0983, 0.6253, 0.7469], ["O", 0.3506, 0.7185, 0.7888], ["Zr", 0.0684, 0.987, 0.7332], ["O", 0.147, 0.5276, 0.5443], ["Sr", 0.5517, 0.8623, 0.4218], ["O", 0.4339, 0.4198, 0.5046], ["Sr", 0.2849, 0.8881, 0.4935], ["Sr", 0.6593, 0.0647, 0.3072], ["Zr", 0.1483, 0.9748, 0.8472], ["O", 0.0353, 0.4694, 0.8214], ["Sr", 0.3939, 0.1329, 0.2353], ["O", 0.9882, 0.4235, 0.3246], ["H", 0.8715, 0.5047, 0.1816], ["H", 0.418, 0.8694, 0.2067], ["H", 0.7139, 0.3219, 0.2445], ["H", 0.255, 0.5648, 0.1944], ["H", 0.2359, 0.1741, 0.9234], ["H", 0.8293, 0.2018, 0.9003], ["H", 0.9598, 0.0011, 0.9109], ["H", 0.3796, 0.5573, 0.9063]]}, "structure_after_r2scan": {"lattice_angstrom": [[10.97, 0.0, 0.0], [-5.485, 9.5, 0.0], [0.0, 0.0, 26.145]], "sites_fractional": [["W", 0.1313, 0.6948, 0.0509], ["S", 0.798, 0.3612, 0.9898], ["S", 0.7968, 0.3592, 0.1099], ["W", 0.2986, 0.0286, 0.0517], ["S", 0.9648, 0.6959, 0.9908], ["S", 0.965, 0.6946, 0.1108], ["W", 0.1327, 0.196, 0.0524], ["S", 0.7979, 0.8614, 0.9918], ["S", 0.7995, 0.8626, 0.1106], ["W", 0.298, 0.5284, 0.0512], ["S", 0.9666, 0.1943, 0.9911], ["S", 0.9644, 0.1959, 0.1114], ["W", 0.465, 0.8617, 0.0509], ["S", 0.132, 0.5284, 0.9906], ["S", 0.1292, 0.5273, 0.1105], ["W", 0.4645, 0.3617, 0.0518], ["S", 0.1315, 0.0282, 0.993], ["S", 0.1322, 0.0287, 0.1125], ["W", 0.631, 0.6947, 0.0514], ["S", 0.2982, 0.362, 0.9917], ["S", 0.2991, 0.3632, 0.112], ["W", 0.7981, 0.029, 0.0511], ["S", 0.4652, 0.6949, 0.9911], ["S", 0.4643, 0.6956, 0.1114], ["W", 0.6311, 0.1944, 0.05], ["S", 0.2984, 0.8624, 0.9911], ["S", 0.2981, 0.8607, 0.1113], ["W", 0.7981, 0.5275, 0.0505], ["S", 0.4635, 0.195, 0.9908], ["S", 0.4663, 0.1954, 0.1111], ["W", 0.9656, 0.8619, 0.0515], ["S", 0.6307, 0.5282, 0.991], ["S", 0.6321, 0.5278, 0.1113], ["W", 0.9641, 0.3609, 0.0503], ["S", 0.6316, 0.0276, 0.9903], ["S", 0.6313, 0.0289, 0.1109], ["O", 0.127, 0.2285, 0.2326], ["O", 0.8452, 0.9057, 0.7204], ["O", 0.8831, 0.5055, 0.218], ["Zr", 0.6747, 0.2321, 0.7162], ["O", 0.4693, 0.8868, 0.2366], ["O", 0.0195, 0.0289, 0.8083], ["Sr", 0.7827, 0.9726, 0.8033], ["O", 0.8538, 0.1705, 0.8668], ["O", 0.8249, 0.4445, 0.7549], ["O", 0.747, 0.9907, 0.5964], ["O", 0.2497, 0.0444, 0.7779], ["O", 0.7608, 0.8163, 0.4406], ["O", 0.036, 0.786, 0.7168], ["Sr", 0.7674, 0.6184, 0.7136], ["Sr", 0.9481, 0.2329, 0.5423], ["O", 0.8437, 0.1987, 0.7592], ["O", 0.6306, 0.5006, 0.3299], ["O", 0.5086, 0.5872, 0.4047], ["Sr", 0.9699, 0.9064, 0.4949], ["O", 0.0892, 0.3188, 0.6178], ["Zr", 0.398, 0.6825, 0.2896], ["O", 0.5465, 0.0208, 0.6973], ["Sr", 0.7672, 0.4067, 0.3672], ["Zr", 0.1122, 0.6086, 0.3706], ["Sr", 0.9239, 0.453, 0.6185], ["O", 0.1212, 0.1694, 0.5137], ["O", 0.4425, 0.3427, 0.2035], ["Sr", 0.6725, 0.848, 0.2157], ["Sr", 0.8255, 0.6444, 0.8603], ["O", 0.353, 0.2647, 0.3026], ["Sr", 0.4783, 0.2508, 0.8479], ["O", 0.3321, 0.5386, 0.8778], ["Sr", 0.4054, 0.9522, 0.774], ["Sr", 0.2407, 0.2126, 0.5951], ["O", 0.0652, 0.7549, 0.8285], ["Sr", 0.2737, 0.517, 0.4644], ["Sr", 0.6648, 0.5201, 0.2417], ["Sr", 0.5969, 0.1163, 0.5957], ["Sr", 0.6213, 0.222, 0.4717], ["O", 0.0746, 0.7857, 0.5354], ["O", 0.4574, 0.2553, 0.4093], ["O", 0.5754, 0.3234, 0.68], ["Sr", 0.9164, 0.1334, 0.6729], ["O", 0.5782, 0.8196, 0.3226], ["Sr", 0.9814, 0.3434, 0.2411], ["O", 0.5307, 0.6086, 0.7282], ["Sr", 0.6076, 0.4823, 0.5884], ["O", 0.787, 0.2442, 0.6548], ["Zr", 0.2515, 0.5314, 0.6092], ["Zr", 0.6218, 0.6118, 0.4713], ["O", 0.3998, 0.1516, 0.5307], ["O", 0.7358, 0.5167, 0.4534], ["O", 0.4886, 0.7075, 0.4905], ["Sr", 0.9496, 0.5528, 0.4973], ["O", 0.6984, 0.7108, 0.5425], ["Sr", 0.0761, 0.7851, 0.6255], ["O", 0.7205, 0.1531, 0.3932], ["O", 0.9858, 0.0343, 0.3379], ["O", 0.7323, 0.3958, 0.8681], ["O", 0.9785, 0.6772, 0.3567], ["Zr", 0.4663, 0.6021, 0.8002], ["O", 0.8551, 0.81, 0.252], ["Zr", 0.3213, 0.3838, 0.2488], ["O", 0.8386, 0.0745, 0.2473], ["O", 0.0288, 0.4596, 0.4288], ["Zr", 0.4366, 0.4044, 0.367], ["O", 0.6027, 0.1815, 0.7923], ["O", 0.2297, 0.5285, 0.2251], ["O", 0.3768, 0.3896, 0.8005], ["O", 0.2402, 0.3002, 0.4111], ["Zr", 0.8292, 0.3278, 0.8181], ["O", 0.2361, 0.7121, 0.3067], ["Sr", 0.7737, 0.7517, 0.3541], ["O", 0.9782, 0.8752, 0.9025], ["O", 0.2349, 0.171, 0.8873], ["O", 0.8369, 0.6076, 0.6301], ["Zr", 0.3058, 0.2153, 0.4734], ["O", 0.5687, 0.9839, 0.5115], ["Sr", 0.5865, 0.823, 0.679], ["O", 0.1604, 0.979, 0.2642], ["Sr", 0.2136, 0.0533, 0.3604], ["O", 0.3262, 0.4888, 0.319], ["O", 0.3816, 0.448, 0.6249], ["O", 0.6549, 0.2633, 0.2676], ["Sr", 0.2246, 0.6853, 0.8693], ["O", 0.1436, 0.1029, 0.6782], ["O", 0.4449, 0.7397, 0.6018], ["Sr", 0.1313, 0.292, 0.8379], ["O", 0.329, 0.9615, 0.8685], ["Zr", 0.5973, 0.8303, 0.5495], ["Sr", 0.9896, 0.2443, 0.385], ["O", 0.2768, 0.7312, 0.4182], ["Sr", 0.38, 0.3396, 0.71], ["O", 0.6563, 0.7095, 0.8308], ["O", 0.784, 0.3277, 0.5433], ["O", 0.1969, 0.0096, 0.4481], ["O", 0.1604, 0.6063, 0.6573], ["Zr", 0.9978, 0.0253, 0.2642], ["Sr", 0.0456, 0.7302, 0.2651], ["O", 0.4949, 0.611, 0.2366], ["Sr", 0.0867, 0.6066, 0.7494], ["O", 0.3607, 0.7114, 0.7906], ["Zr", 0.056, 0.9685, 0.7357], ["O", 0.1457, 0.5145, 0.5446], ["Sr", 0.5611, 0.8632, 0.4201], ["O", 0.4452, 0.4248, 0.5012], ["Sr", 0.2958, 0.8874, 0.4941], ["Sr", 0.6688, 0.0674, 0.3078], ["Zr", 0.1541, 0.9596, 0.8476], ["O", 0.0392, 0.459, 0.8276], ["Sr", 0.4023, 0.13, 0.2387], ["O", 0.991, 0.4195, 0.3257], ["H", 0.8908, 0.5208, 0.1817], ["H", 0.4012, 0.8584, 0.2093], ["H", 0.7258, 0.322, 0.2428], ["H", 0.2842, 0.5697, 0.1946], ["H", 0.2301, 0.1583, 0.9237], ["H", 0.8269, 0.1726, 0.9017], ["H", 0.9445, 0.9414, 0.9046], ["H", 0.3761, 0.5044, 0.901]]}, "definitions": "The barrier for holes is the channel's valence edge less the insulator's, and that for electrons is the insulator's conduction edge less the channel's. By our own rule, the glass's valence edge passes over one filled level for every 20 anions, which in oxides usually puts it 0.2 to 0.7 eV under the highest, and with nitrogen can put it further. Its conduction edge passes over up to as many empty levels that are spread over fewer than ten atoms.", "run_times": ["r²SCAN and HSE06 on the channel in our DFT code, 2 runs (3 to 12 atoms): 22 to 28 s each on 16 vCPUs (AMD EPYC, Intel Xeon).", "melt, quench and vibrations of the glass with PET-MAD, 6 runs (99 atoms): 1,698 to 3,676 s each on 4 vCPUs (AMD EPYC).", "r²SCAN relaxation of the glass in our DFT code, 6 runs (99 atoms): 137 to 946 s each on 16 vCPUs (AMD EPYC, Intel Xeon).", "levels of the glass in our DFT code, once with HSE06 and twice with dielectric-dependent PBE0, 6 runs (99 atoms): 280 to 644 s each on 16 vCPUs (AMD EPYC, Intel Xeon).", "melt and quench of the film with PET-MAD, 16 runs (120 atoms): 625 to 4,192 s each on 4 vCPUs (AMD EPYC, Intel Xeon).", "relaxation of the sheet on the film with PET-MAD and D3, 16 runs (156 atoms): 292 to 916 s each on 4 vCPUs (AMD EPYC).", "r²SCAN+rVV10 relaxation of the stack in our DFT code, 15 runs (156 atoms): 89 to 146 s each on 16 vCPUs (AMD EPYC, Intel Xeon).", "r²SCAN+rVV10 relaxation of the stack in our DFT code, with no result as it stopped with an error, 2 runs: 159 to 172 s each on 16 vCPUs (AMD EPYC)."]}